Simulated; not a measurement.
{"formula": "GdCoSi3", "space_group": "I4mm", "property": "Bader charges", "method": {"name": "r²SCAN, with Bader's analysis of the density", "program": "our DFT code", "known_error": "In our tests on over 100 crystals, our DFT code's and VASP's mean charges of an element differed by 0.01 e in the median, and by about 0.3 e at most, in perchlorates, where our DFT code's match a calculation with all the electrons."}, "notes": ["Sites are numbered by element in the order of the structure's list, and are given only where an element's atoms differ by 0.05 e or more.", "A Bader charge is not an oxidation state: in a salt it's usually smaller, and in an alloy it also counts how the atoms share the space.", "Our own script averages the atoms' charges, and gives any maximum of the density on a bond between two like atoms of a non-metal or metalloid to those atoms.", "Electrons between the atoms, as in an electride, count as an atom's unless the density has a maximum there.", "The remaining notes are on the crystal's structure and ground state.", "r²SCAN can choose the wrong magnetic order in a metal."], "structure": {"cell": {"a": 4.053, "c": 9.51}, "sites": [["Gd", "2a", 0, 0, 0], ["Co", "2a", 0, 0, 0.3428], ["Si", "2a", 0, 0, 0.5749], ["Si", "4b", 0, 0.5, 0.2419]], "relaxed_in": "r²SCAN", "starting_structure": "a calculated one from the Materials Project"}, "values": {"mean_charges_e": {"Gd": 1.56, "Co": -1.08, "Si": -0.16}, "charges_of_unlike_sites_e": {"Si1": -0.55, "Si2": 0.03}, "mean_basin_volumes_Å3": {"Gd": 16.1, "Co": 14.9, "Si": 15.7}}, "ground_state": {"method": "r²SCAN", "program": "our DFT code", "energy_above_hull_meV_per_atom": 0, "magnetic_order": "antiferromagnetic"}, "run_times": {"this_property": ["Our DFT code, r²SCAN single point with Bader charges (10 atoms, 576 k-points, spin-polarised): 20 s on 16 vCPUs (AMD EPYC)."]}}